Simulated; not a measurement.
{"formula": "RbKPbF6", "space_group": "P-31c", "property": "refractive index and optical absorption", "method": {"name": "r²SCAN by independent particles, moved to HSE06's gap, without excitons, local fields, phonons or spin–orbit coupling", "program": "dft", "known_error": "In our tests on 54 crystals with direct gaps over 1.2 eV, it missed the refractive index measured below the gap by 3% on average, while Abbe numbers were about a quarter too high, and absorption near the edge was often only half the measured."}, "notes": ["If p, d or f levels of Pb form a band edge, spin–orbit coupling mixes them, which can brighten a weak or forbidden transition, though not one that parity forbids, and can shrink the spread between polarisations.", "The onsets rest on HSE06's gap, which is too narrow in such halides, and leave out excitons, which lower a real edge and so take back part of that error. In our tests on five, that gap lay from 1.5 eV under the measured edge of absorption to 0.3 above it.", "The remaining notes are on the crystal's structure and ground state.", "The gap of a halide in r²SCAN is typically 25 to 35% too narrow, by our tests."], "values": {"refractive_index_at_long_wavelengths": 1.42, "electronic_permittivity": 2.02, "refractive_index_at_589_nm": 1.43, "refractive_index_at_589_nm_by_polarisation": {"across c": 1.44, "along c": 1.42}, "birefringence_at_long_wavelengths": 0.017, "birefringence_at_589_nm": 0.018, "abbe_number": 52, "onset_of_direct_absorption_at_1_per_μm_eV": 6.15, "onset_above_band_gap_eV": 0.28, "onset_of_direct_absorption_at_10_per_μm_eV": 6.37, "direct_absorption_at_589_nm_per_μm": 0, "efficiency_of_an_ideal_solar_cell_0.5_μm_thick_by_direct_absorption_percent": 0.0}, "structure": {"cell": {"a": 6.509, "c": 10.339}, "sites": [["Rb", "2b", 0, 0, 0], ["K", "2c", "1/3", "2/3", 0.25], ["Pb", "2d", "2/3", "1/3", 0.25], ["F", "12i", 0.0651, 0.4017, 0.6393]], "relaxed_in": "r²SCAN", "starting_structure": "a calculated one from the Alexandria database"}, "ground_state": {"method": "r²SCAN", "program": "dft", "energy_above_hull_meV_per_atom": 28, "magnetic_order": "none"}, "notes_on_the_results": {"notes": ["Every transition is moved up by 1.28 eV, which makes the least direct gap 5.87 eV, as in HSE06. That is also its band gap.", "The transition across r²SCAN's least direct gap, at Γ, is forbidden or nearly so: its Kane energy 2|p|²/m is under 0.01 eV. The first transition at that point whose mean Kane energy is 1 eV or more lies 0.34 eV higher.", "Some polarisation reaches 1 per μm at 6.06 eV, and at 6.21 eV all of them do, a spread of 0.15 eV. By axis, it is first reached at 6.21 eV across c and 6.06 eV along c.", "Up to 13 eV, the mean ε₂, smoothed by 0.1 eV, has peaks of 2.2 at 6.8 eV, 5.3 at 8.4 eV, 0.82 at 10.7 eV and 1.7 at 12.4 eV."]}, "run_times": {"this_property": ["HSE06 single point with band energies (18 atoms, 18 k-points, bands at 3 k-points): 18 s on 16 vCPUs (AMD EPYC).", "r²SCAN single point with independent-particle optics (18 atoms, 48 k-points, 146 bands, k·p interpolation between the k-points): 59 s on 4 vCPUs (Intel Xeon).", "r²SCAN single point with independent-particle optics (18 atoms, 48 k-points, 1 k-point for the optics, 42 empty bands): 28 s on 4 vCPUs (Intel Xeon).", "Together these used 11 vCPU-minutes."]}}